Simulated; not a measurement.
{"formula": "K2Hg3Te2", "space_group": "C2/m", "property": "effective masses", "method": {"name": "r²SCAN+rVV10 without spin–orbit coupling or phonons, as the bare bands' conductivity masses, averaged over each edge's carriers at 300 K", "program": "The DFT code and BoltzTraP2 26.3.1", "known_error": "In our tests against HSE06 with spin–orbit coupling, r²SCAN's mean masses were 8% off for the electrons of 12 semiconductors and 13% off for the holes of nine, which were mostly too light."}, "notes": ["A carrier's mass is the harmonic mean over directions.", "The distance to the next band is the least at one k-point, among the states within 0.1 eV of the edge.", "Spin–orbit coupling on its heavy atoms can change the masses markedly.", "Coordinates of k are in the reciprocal axes of the conventional cell.", "The remaining notes are on the crystal's structure and ground state.", "The ground state's two gaps alone don't show whether spin–orbit coupling has inverted the bands.", "With spin–orbit coupling a gap in r²SCAN+rVV10 is usually too narrow, unless the bands are inverted, so it needn't be nearer the real one than the gap without."], "caution": "Some of these results are doubtful; see the notes after them.", "values": {"electron_mass_mₑ": 0.23, "electron_masses_by_direction_mₑ": {"along b": 0.16, "along c": 0.21, "normal to the bc plane": 0.61}, "electron_density_of_states_mass_mₑ": 0.32, "effective_density_of_conduction_states_at_300_K_per_cm3": 4.6e+18, "conduction_bottom_at": "zone-boundary point k = (1, 0, 0)", "distance_to_the_next_conduction_band_eV": 1.19, "hole_mass_mₑ": 0.99, "hole_masses_by_direction_mₑ": {"at 15° from a": 0.51, "along b": 1.4, "at 15° from the normal to the ab plane": 2.9}, "hole_density_of_states_mass_mₑ": 1.9, "effective_density_of_valence_states_at_300_K_per_cm3": 6.7e+19, "valence_top_at": "near k = (0.94, 0.1, −0.03)", "distance_to_the_next_valence_band_eV": 0.16}, "structure": {"cell": {"a": 11.849, "b": 5.094, "c": 7.322, "beta": 97.36}, "sites": [["K", "4i", 0.378, 0, 0.2283], ["Hg", "2a", 0, 0, 0], ["Hg", "4i", 0.1048, 0, 0.4406], ["Te", "4i", 0.3195, 0, 0.7304]], "relaxed_in": "r²SCAN+rVV10", "starting_structure": "a calculated one from the Alexandria database"}, "ground_state": {"method": "r²SCAN+rVV10", "program": "dft", "energy_above_hull_meV_per_atom": 45, "magnetic_order": "none"}, "notes_on_the_results": {"notes": ["Spin–orbit coupling may invert these bands, which would make these masses false.", "The remaining notes are on the crystal's structure and ground state.", "In r²SCAN+rVV10, a gap as narrow as this crystal's is often half the real one, or less."]}, "run_times": {"this_property": ["r²SCAN+rVV10 single point with band energies, 5 runs (7 atoms, 120 k-points): from 4 s (bands at 82 k-points) to 17 s (bands at 286 k-points) on 16 vCPUs, summing to 56 s.", "r²SCAN+rVV10 single point with band energies (7 atoms, 120 k-points, bands at 1 k-point): 16 s on 4 vCPUs (Intel Xeon).", "BoltzTraP2, band interpolation and Boltzmann transport (7 atoms, 3 bands, 590 irreducible k-points): 6 s on 4 vCPUs (Intel Xeon).", "Together these used 16 vCPU-minutes."]}}